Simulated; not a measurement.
{"formula": "ZrW4O12", "space_group": "I4/mmm", "property": "surface energy and work function", "of": {"face": "(1 1 0)", "terminations": ["O, with 2 W at 0.52 Å beneath it as cut", "4 O, with ZrW2O2 at 1.31 Å beneath it as cut"]}, "method": {"name": "r²SCAN on a slab", "program": "dft", "known_error": "In our r²SCAN tests, work functions were 0.2 eV too low on average and up to 0.7 (37 faces of 16 crystals), and five elements' mean surface energies within 21% of measurement; compounds' are untested."}, "notes": ["The surface stress is rough: in our test on one face of a metal, it went from 0.8 to 1.9 N/m with the mesh and the thickness.", "The cut breaks 10.2 W–O (1.96 Å) bonds per nm², for the two new faces together.", "The slab's two sides differ, so its energy and stress are their means, and any pair of numbers is in the order of the terminations.", "The slab's atoms weren't shaken in DFT, so any distortion that orders the orbitals at the face may have been missed. In our tests with a U on six faces whose ions have a choice of orbitals, shaking lowered two surface energies, by 12 and 23%.", "The slab is bare and stoichiometric. A learned potential (PET-OMat) chose its cut and starting positions, from which r²SCAN relaxed it, with its middle held. A reconstruction may have been missed, and no other thickness was tried.", "The values leave out spin–orbit coupling."], "caution": "Some of these results are doubtful; see the notes after them.", "structure": {"cell": {"a": 7.61, "c": 7.296}, "sites": [["Zr", "2a", 0, 0, 0], ["W", "8f", 0.25, 0.25, 0.25], ["O", "8h", 0.298, 0.298, 0], ["O", "16n", 0, 0.2431, 0.1878]], "relaxed_in": "r²SCAN", "starting_structure": "a calculated one from the Alexandria database", "slab": {"atoms": 34, "thickness_A": 10.8, "surface_cell": {"a": 6.5, "b": 6.5, "gamma": 111.7}}}, "values": {"mean_surface_energy_J_per_m2": 1.42, "work_function_eV": [3.18, 5.81], "mean_tensile_surface_stress_averaged_over_directions_N_per_m": -0.2, "outer_atoms_move_out_from_slab_middle_A": [{"O": 0.37}, {"O": {"least": -0.22, "greatest": -0.1}}]}, "ground_state": {"method": "r²SCAN", "program": "dft", "energy_above_hull_meV_per_atom": 118, "magnetic_order": "none"}, "notes_on_the_results": {"notes": ["In r²SCAN+U (U = 3 eV on W) the crystal has a gap of 0.41 eV. Here it's relaxed and cut without the U, which our slabs keep only for closed shells, or for magnets with a clear gap. The slab's d or f electrons may still have settled in other orbitals than the crystal's, which isn't checked directly."]}, "run_times": {"this_property": ["The learned potential PET-OMat, first guess at the structure, which DFT may not use (17 atoms): 8 s on 4 vCPUs (AMD EPYC).", "The learned potential PET-OMat, screening and relaxations of candidate slabs, 3 runs (at most 112 atoms): from 3.0 min (1 face) to 17 min (13 faces) on 16 vCPUs, summing to 23 min.", "r²SCAN relaxation in a fixed cell, 3 runs (cell with vacuum): from 89 s (51 atoms, 25 k-points, 9 steps) to 3.5 min (85 atoms, 15 k-points, 9 steps) on 16 vCPUs, summing to 6.6 min.", "r²SCAN single point, 6 runs: from 29 s (17 atoms, 1,053 k-points) to 3.4 min (85 atoms, 40 k-points, cell with vacuum) on 16 vCPUs, summing to 7.5 min.", "Together these used 10 vCPU-hours.", "These runs were for 3 cuts of its faces together."]}}